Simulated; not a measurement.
{"formula": "SnSiS3", "space_group": "P2_1/c", "property": "orbital make-up of the electronic states", "method": {"name": "r²SCAN+rVV10, with Löwdin's projections of the states", "program": "our DFT code", "known_error": "In our tests on 61 crystals, our DFT code and VASP agreed within 0.05 eV on a centre and 1 point on a share nine times in ten, but another choice of orbitals often changes a share by 10 to 60% of itself, and typically moves a centre by 0.1 eV, or by 0.3 for an early metal's d and 0.7 for a metal's p."}, "notes": ["Our DFT code projects the states on free atoms' orbitals, made orthogonal by Löwdin's method, and our own script averages over energy, so counts and shares are approximate.", "A shell's centre is the mean energy of the middle 80% of its filled states, over all its element's atoms, and its marks are the means around their 10% and 90% points. Its count includes its share of the bonds, so a formally empty shell has one too.", "Energies are from the valence-band top, and states are counted down to −17 eV. A shell may have gaps between its marks, so its centre is a mean and needn't be a level. Weight in a distant band can pull a mark far out, and the centre too.", "The shares of the highest filled and the lowest empty state are means over any states that are degenerate with them. Those within 0.3 eV can differ, since a flatter band nearby can outweigh that state.", "The rest of the states lies in shells that aren't named, such as most elements' outer s, or in no orbital, as between the atoms.", "These states are calculated without spin–orbit coupling, which would split Sn 5p.", "The remaining notes are on the crystal's structure and ground state.", "The gap in r²SCAN+rVV10 is typically 20 to 30% too narrow, by our tests."], "structure": {"cell": {"a": 7.249, "b": 10.421, "c": 6.641, "beta": 105.9}, "sites": [["Sn", "4e", 0.134, 0.0671, 0.2861], ["Si", "4e", 0.3073, 0.7156, 0.4839], ["S", "4e", 0.0551, 0.6739, 0.9043], ["S", "4e", 0.2233, 0.5215, 0.4229], ["S", "4e", 0.4967, 0.7295, 0.7979]], "relaxed_in": "r²SCAN+rVV10", "starting_structure": "a calculated one from the Alexandria database"}, "values": {"filled_shells": {"Sn 5s": {"electrons_per_atom": 1.9, "centre_eV": -5.08, "lower_mark_eV": -8.5, "upper_mark_eV": -0.6}, "Sn 5p": {"electrons_per_atom": 1.6, "centre_eV": null, "lower_mark_eV": null, "upper_mark_eV": -1.0}, "Si 3p": {"electrons_per_atom": 2.2, "centre_eV": null, "lower_mark_eV": null, "upper_mark_eV": -3.2}, "S 3p": {"electrons_per_atom": 4.6, "centre_eV": -3.03, "lower_mark_eV": -6.5, "upper_mark_eV": -1.0}}, "shares_within_0.3_eV_of_the_valence_band_top_percent": {"S 3p": 63, "Sn 5s": 23, "Sn 5p": 10, "Si 3p": 1, "the rest": 3}, "shares_within_0.3_eV_of_the_conduction_band_bottom_percent": {"Sn 5p": 62, "S 3p": 15, "Si 3p": 6, "Sn 5s": 1, "the rest": 17}, "shares_of_the_highest_filled_state_percent": {"S 3p": 62, "Sn 5s": 23, "Sn 5p": 12, "the rest": 3}, "shares_of_the_lowest_empty_state_percent": {"Sn 5p": 65, "S 3p": 15, "Si 3p": 4, "Sn 5s": 2, "the rest": 15}}, "ground_state": {"method": "r²SCAN+rVV10", "program": "our DFT code", "energy_above_hull_meV_per_atom": 0, "magnetic_order": "none"}, "notes_on_the_results": {"notes": ["Part of Sn 5p lies far down, among the s bands, which pull its lower mark down to −12.4 eV, and can pull its centre too, which comes out at −3.90 eV, so neither is given as a value.", "Part of Si 3p lies far down, among the s bands, which pull its lower mark down to −13.5 eV, and can pull its centre too, which comes out at −7.30 eV, so neither is given as a value."]}, "run_times": {"this_property": ["Our DFT code, r²SCAN+rVV10 single point with density of states (20 atoms, 48 k-points, 432-point k-mesh for the density of states): 52 s on 16 vCPUs (AMD EPYC)."]}}